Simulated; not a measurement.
{"formula": "MnAu3Zn2", "space_group": "P4/mmm", "property": "Mössbauer parameters", "of": {"nucleus": "197Au"}, "method": {"name": "r²SCAN", "program": "dft", "known_error": "Those of linear gold(I) were 11 to 38% too small, and those of square-planar gold(III) up to 1.9 mm/s off, most of all where the measured one is near zero. These runs use the DFT code's usual PAW data, as the ground state did."}, "notes": ["The hyperfine field rests on the calculated magnetic order, leaves out its orbital and dipolar parts, which can be as large, and isn't given as a value. It has hardly been tested at this nucleus, and may be several times off.", "Spin–orbit coupling is left out, which can move the gradients at and beside Au. In our tests it moved some heavy elements' by next to nothing, and Bi's in Bi₂Se₃ by over half.", "The gradients are those of the magnetic state, whose order, uneven filling of the orbitals or slight distortion can give a site a gradient or an asymmetry that the structure's symmetry forbids.", "The line was fitted to shifts from −1.47 to +2.45 mm/s, so one outside that range may be further off.", "The remaining notes are on the crystal's structure and ground state.", "r²SCAN can give a metal moments that are too large, or that the real one lacks, and can choose the wrong order."], "caution": "Some of these results are doubtful; see the notes after them.", "structure": {"cell": {"a": 3.181, "c": 9.45}, "sites": [["Mn", "1a", 0, 0, 0], ["Au", "1d", 0.5, 0.5, 0.5], ["Au", "2h", 0.5, 0.5, 0.1733], ["Zn", "2g", 0, 0, 0.3347]], "relaxed_in": "r²SCAN", "starting_structure": "a calculated one from the Alexandria database"}, "values": {"sites": {"Au1": {"isomer_shift_mm_per_s": null, "quadrupole_splitting_mm_per_s": -0.42, "Vzz_1e21_V_per_m2": -4.0, "asymmetry": 0, "Vzz_axis": "along c", "contact_hyperfine_field_T": null}, "Au2": {"isomer_shift_mm_per_s": null, "quadrupole_splitting_mm_per_s": -0.12, "contact_hyperfine_field_T": null}}}, "ground_state": {"method": "r²SCAN", "program": "dft", "energy_above_hull_meV_per_atom": 10, "magnetic_order": "ferromagnetic"}, "notes_on_the_results": {"notes": ["The parameters are for atoms at rest. Velocities are for the γ ray of 77.3 keV. The splitting has the sign of eQVzz, for the ground level's tabulated quadrupole moment Q of +547 mb (Stone, IAEA, INDC(NDS)-0833, 2021). A site's number counts its element's sites in the structure's order.", "At Au1 the isomer shift comes out as +1.98 mm/s.", "At Au1, a coarser mesh of k-points changes the quadrupole splitting by 0.04 mm/s.", "At Au1 the calculation gives a contact hyperfine field of −4.8 T, counted as positive along the crystal's net spin moment.", "At Au2 the isomer shift comes out as +2.94 mm/s.", "At Au2, a coarser mesh of k-points changes the quadrupole splitting by 0.06 mm/s.", "So its gradient, in 10²¹ V/m², isn't given as a value: Vzz = −1.18 along c and η = 0.", "At Au2 the calculation gives a contact hyperfine field of −176.2 T, counted as positive along the crystal's net spin moment.", "By Löwdin's projections in the DFT code, Au1's d orbitals hold 9.79 electrons, and dxy + dx²−y² − (dxz + dyz)/2 − dz² is 0.00, with z along the axis of Vzz; Au2's d orbitals hold 9.75 electrons, and dxy + dx²−y² − (dxz + dyz)/2 − dz² is 0.00, with z along the axis of Vzz. These counts move charge from anions to cations, so they compare only between sites with like neighbours, and to about 0.03 electron. A positive imbalance makes Vzz more positive, but uneven p orbitals, which aren't counted, often outweigh it.", "The isomer shift is against a source in Pt, from the density at the nucleus by a straight line that is fitted to the measured shifts of 12 sites. It misses those by nearly a fifth of their range, so the shift isn't given as a value."]}, "run_times": {"this_property": ["r²SCAN single point with electric field gradients (6 atoms, 3,888 k-points, spin-polarised): 3.5 min on 4 vCPUs (Intel Xeon).", "r²SCAN single point with electric field gradients on a coarser k-mesh as a check (6 atoms, 1,960 k-points, spin-polarised): 93 s on 4 vCPUs (Intel Xeon).", "r²SCAN single point (6 atoms, 968 k-points, spin-polarised): 56 s on 4 vCPUs (AMD EPYC).", "Together these used 24 vCPU-minutes."]}}